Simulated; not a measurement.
{"formula": "Ba2ZnSi2O7", "space_group": "C2/c", "property": "point defect", "of": {"defect": "Si vacancy"}, "method": {"name": "r²SCAN supercell at one k-point, searched from several starting structures in PBEsol, corrected for its size, and set against HSE06's band edges", "program": "VASP 6.6.1, with our DFT code for the band edges and the permittivity, and pydefect 0.10.1 for the correction"}, "notes": ["Charges from +2 to −4 were calculated, in a supercell of 72 atoms whose images lie 9.6 Å apart. There, at one mean-value k-point, away from Γ, VASP relaxed 63 defect structures with PBEsol, and then, with r²SCAN, the best at each charge that the defect held. A relaxation stops, often at its first step in the second functional, once it is predicted to gain under 4 meV more in the first or 8 meV in the second, and that gain is counted. One that runs out of steps may have up to 50 meV left. The size correction (after Kumagai and Oba) uses a static permittivity of 7.6 to 9.8 by axis.", "Only the nearest neighbours are listed, so longer bonds may be left out.", "The remaining notes are on the crystal's structure and ground state.", "The gap in r²SCAN is typically 20 to 30% too narrow, by our tests."], "caution": "Some of these results are doubtful; see the notes after them.", "structure": {"cell": {"a": 8.44, "b": 10.74, "c": 8.448, "beta": 111.07}, "sites": [["Ba", "8f", 0.2263, 0.0424, 0.4738], ["Zn", "4e", 0, 0.7416, 0.25], ["Si", "8f", 0.1141, 0.2816, 0.1371], ["O", "4e", 0, 0.3333, 0.25], ["O", "8f", 0.0286, 0.3525, 0.9555], ["O", "8f", 0.1093, 0.1323, 0.1322], ["O", "8f", 0.199, 0.1573, 0.7649]], "relaxed_in": "r²SCAN", "starting_structure": "a measured one from the Crystallography Open Database"}, "values": {"stable_charges": null, "transition_levels": null, "formation_energy_with_fermi_level_at_valence_band_top_eV": null, "formation_energy_with_fermi_level_in_mid_gap_eV": null}, "ground_state": {"method": "r²SCAN", "program": "our DFT code", "energy_above_hull_meV_per_atom": 0, "magnetic_order": "none"}, "notes_on_the_results": {"notes": ["The band edges are HSE06's, by our DFT code, 5.9 eV apart. Aligned by the mean electrostatic potential, HSE06's valence-band top lies 0.87 eV below r²SCAN's, and its conduction-band bottom 0.30 eV above r²SCAN's, whose gap is 4.74 eV with the supercell's settings. Unless it is said below, a deep level stays put while those edges move, so its depth changes by that edge's shift.", "The defect's levels aren't settled, since at a charge of −2 a run didn't finish or didn't settle.", "The study goes on without counting those runs of the defect, so none of the numbers below is settled. As the Fermi level rises through the gap, the defect's charge goes from +2 to +1, then 0, then −1, then −2, then −3, then −4. (+2/+1) lies 0.95 eV above the valence-band top and 4.96 eV below the conduction-band bottom. (+1/0) lies 1.79 eV above the valence-band top and 4.13 eV below the conduction-band bottom. (0/−1) lies 2.67 eV above the valence-band top and 3.25 eV below the conduction-band bottom. (−1/−2) lies 3.23 eV above the valence-band top and 2.69 eV below the conduction-band bottom. (−2/−3) lies 3.90 eV above the valence-band top and 2.02 eV below the conduction-band bottom. (−3/−4) lies 4.13 eV above the valence-band top and 1.79 eV below the conduction-band bottom.", "At a charge of −4, one O atom nearby moves 1.0 Å away from the site, and then has 1 Zn at 1.84 Å and 3 Ba at 2.50 to 2.68 Å, while one other O atom moves 0.7 Å away from the site. At a charge of −3, with one unpaired electron and 88% of the atoms' spin on one O, one O atom nearby moves 1.0 Å away from the site, and then has 1 Zn at 1.85 Å and 3 Ba at 2.51 to 2.65 Å, while one other O atom moves 0.7 Å away from the site. At a charge of −2, one O atom nearby moves 1.1 Å away from the site, and then has 1 Zn at 1.86 Å and 3 Ba at 2.42 to 2.62 Å, while 2 other O atoms move 0.7 Å, and two O have formed a bond of 1.50 Å. At a charge of −1, with one unpaired electron and 96% of the atoms' spin on two O, one O atom nearby moves 1.0 Å away from the site, and then has 1 Zn at 1.86 Å and 3 Ba at 2.42 to 2.66 Å, while 2 other O atoms move 0.7 to 0.9 Å, and two O have formed a bond of 1.34 Å. At a charge of 0, one O atom nearby moves 1.6 Å, into the empty site, and then has 2 O at 1.46 Å.", "Formation energy, not settled: 4.38 eV with the Fermi level in mid-gap (1.92 eV at the valence-band top and −5.07 eV at the conduction-band bottom), under the conditions of growth that favour the defect most, with a chemical potential, counted from the element at 0 K, of −7.67 eV for Si, in equilibrium with O₂ gas at 1000 K and 1 bar, solid ZnO from the Materials Project and solid Ba₂SiO₄ from the Materials Project. Under the conditions that favour it least, it costs 5.60 eV more. Where the energy is below zero, the defect would form until it had moved the Fermi level.", "At a charge of −2 the defect can capture a hole from the valence-band top, which frees 3.23 eV. Its luminescence isn't settled, since its levels aren't, so these numbers are only for information. The atoms then move, by 4.7 amu^½ Å in mass-weighted distance, and give 1.24 eV to phonons, so the emission peaks at 1.98 eV. Of that relaxation, 0.40 eV is the correction for the cell's size, mostly for the ions' polarisation beyond it. The motion and its forces are only those within the cell. By the forces that set off that motion, the phonons' mean energy is 52 meV, and so the Huang–Rhys factor is 24. That makes the band 0.60 eV wide at half its height in the cold, and 0.69 eV at 300 K. The two states' parabolas cross 0.79 eV up, which is the classical barrier to capture without light. Any error in HSE06's gap passes into these energies.", "At a charge of −2 at least one starting structure didn't settle, or rearranged the whole cell, and is left out. At a charge of −2 or above, the vacancy's holes can bond the anions around it in many ways. So further starting structures brought those anions together, or moved one towards the empty site. The most promising new structures, if any, were also relaxed in r²SCAN, and count where it finds them clearly lower. A still lower one isn't ruled out."], "on_the_method": {"known_error": "This sort of defect wasn't checked systematically, but donors' levels deeper than 0.1 eV were 0.4 eV from measured ones on average, and anion vacancies' 0.6 eV; formation energies were 0.5 eV off for Schottky and Frenkel pairs, nearly all in halides, and a like calculation of neutral oxygen vacancies was 0.8 eV off."}}, "run_times": {"this_property": ["Our DFT code, r²SCAN single point (24 atoms, 30 k-points): 13 s on 4 vCPUs (AMD EPYC).", "Our DFT code, HSE06 single point with band energies (24 atoms, 18 k-points, bands at 1 k-point): 77 s on 16 vCPUs (AMD EPYC).", "Our DFT code, r²SCAN single point with band energies (24 atoms, 63 k-points, bands at 4 k-points): 9 s on 16 vCPUs (AMD EPYC).", "Our DFT code, r²SCAN DFPT Γ-point phonons, permittivity and Born charges with their ground state (24 atoms, 30 k-points, further k-points of its own for the field's response): 55 s on 16 vCPUs (Intel Xeon).", "pydefect, finite-size charge corrections, 56 runs: 2 to 4 s each on 4 vCPUs (AMD EPYC), summing to 2.5 min.", "Its runs, timed or not, include those on the perfect crystal, and any on an element, but not those behind its hull of competing phases."]}}